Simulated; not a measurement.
{"what": "Modifying a surface, as before an etch: N replaced by 3 F, on a rearranged form of bare β-Si₃N₄(0001)", "coverage": "8 exchanges in the cell, which is 5.3 per nm², or 8/3 for each (1×1) cell of the unreconstructed face", "series": "The coverage changes, through 1, 2, 3, 4, 6 and 8 in the cell.", "method": "Plane-wave PAW DFT in our DFT code, with a smooth cutoff centred on 570 eV, a Γ-centred 2×2 mesh, a dipole correction, and Gaussian smearing of 0.02 eV, extrapolated to zero. Slabs and gases were relaxed in r²SCAN+rVV10. RPBE, rev-vdW-DF2 and HSE06 are single points on the r²SCAN+rVV10 structures and lattice, and of those only rev-vdW-DF2 has dispersion. The cell keeps the untreated lattice, so a modified layer can be strained. Energies have no zero-point, thermal or spin–orbit terms, and none is a barrier. Each slab's energy had a search for lower electronic states, spin-polarised ones included (a lighter one in HSE06). Each gas is the lowest of a few shapes, in each functional's own lowest spin, which needn't be the measured ground state.", "starting_surface": "H₁₈N₆₀Si₄₅, over 149.9 Å². The slab was cut from the bulk crystal, with five atomic planes. Its lowest layers are held at the bulk's places, and their cut bonds are capped with H. Its top was annealed with the learned potential PET-MAD-S 1.6, and r²SCAN+rVV10 then chose among several forms. This is the cleaved face, whose threefold Si and twofold N atoms have states in the gap. The crystal's own narrow channels run straight through the slab, to its held back. All that, and any count in its name, describes the surface as it was first made. A further search with nothing added, on learned potentials and then in DFT, found a rearranged form, which is the start here. Its energy against the first, in eV a cell, is -1.51 in r²SCAN+rVV10, -1.93 in RPBE and -1.71 in rev-vdW-DF2. Back bonds broken: 3 Si–N. New ones: 9 Si–N. Pairs of tetrahedra that share an edge, which may be unusually reactive: 9, against 0 at first. Atoms other than H, N, O, S and halogens that lie over 1.2 Å from the first places that they best match: 3 Si (up to 2.2 Å). A real surface needn't have this form.", "search": "Basin hopping with short anneals, on the learned potentials PET-MAD-XS and PET-MAD-S (1.6), which have no spin, tried 12,359 structures, with the added atoms on the surface, in its bonds and beneath it. From the lowest, 200 more were tried on another learned potential. The lowest from a search that began on the surface as it was first made was a start and a candidate too. The surface's own atoms could move, but none was added or lost beyond the exchange, which fixes only the net composition. A structure didn't count if a molecule had come off, if two like added atoms had bonded, if one lay among the held atoms, or if it stood over 6 Å above the starting top. DFT calculated 22 of them and relaxed 7, with PET-MAD-S choosing the optimiser's steps. The lowest in this cell needn't be the real surface's form, nor one that it can reach.", "known_errors": "This surface's values haven't been checked against measurements. On elemental metals, r²SCAN+rVV10 overbound 14 measured adatoms by a mean 12% of their bonds (0.41 eV), and RPBE erred by 5%. Against nine measured enthalpies of reactions among main-group gases, the bare electronic energies were off by a mean 2% (0.16 eV) in r²SCAN+rVV10, 8% in RPBE, 5% in rev-vdW-DF2 and 2% in HSE06. Against four of tungsten's fluorides, which also lack spin–orbit coupling, r²SCAN+rVV10 overbound by a mean 7% (0.9 eV). Removal energies haven't been checked against measurements, and aren't etch rates. They can jump by several eV between coverages, with how well the hole heals. Of about 1,600 whose remaining atoms another calculation also reached, a fifth were over 10% lower with the rest in its lowest known form. RPBE's removal energies can be far below the others'. In one test each on Si, TiN and HfO₂, relaxing the slabs in RPBE at its own volume raised them by 1, 5 and 19% (up to 0.65 eV), which closed under a fifth of that difference. A second search, twice as hard and from another seed, ended over 0.05 eV a cell above or below the first in 3 of 78 plain overlayers, and in 33 of 76 rebuilt layers. Those 33 differed by a median 3% of the mean reaction energy (0.04 eV), and four by over 10%. On the same structures and one k-point, VASP differed from our DFT code by a mean 0.7% in both 173 reaction energies (0.01 eV) and 100 removal energies (0.03 eV). Lower structures can still have been missed. A rebuilt layer's shift of levels depends on the structure that its search ended in, which all the methods share. In 76 such layers a second search moved it by a mean 22% (0.24 eV) in r²SCAN+rVV10, and by up to 2 eV, with a change of sign. It moved 78 plain overlayers' shifts by a mean 4%, and seven of those by 0.05 to 0.5 eV.", "lowest_structure_in_r²SCAN+rVV10": "Back bonds broken in the cell, besides those of the atoms that were exchanged: 3. Added atoms that lie beneath a neighbour: 0. Atoms other than H, N, O, S and halogens that lie over 1.2 Å from the starting places that they best match: 6 Si (up to 2.7 Å; 2 lifted by over 1.5 Å, and at most 2.1). New bonds among the surface's own atoms: 5 Si–N. These changes count from the rearranged start. Of the back bonds of the surface as it was first made it breaks fewer (1), so some may only undo that rearrangement.", "reaction_energies_eV (negative is downhill)": [{"reaction": "N(surface) + 3 HF(g) → 3 F(surface) + NH₃(g)", "mean_from_the_starting_surface": {"r²SCAN+rVV10": -5.87, "RPBE": -4.7, "rev-vdW-DF2": -5.23, "HSE06": -5.37}, "methods_on_its_sign": "they agree", "mean_from_6_to_8_in_the_cell": {"r²SCAN+rVV10": -3.11, "RPBE": -2.59, "rev-vdW-DF2": -2.74, "HSE06": -2.73}}, {"reaction": "N(surface) + 3/2 F₂(g) → 3 F(surface) + 1/2 N₂(g)", "mean_from_the_starting_surface": {"r²SCAN+rVV10": -13.31, "RPBE": -11.99, "rev-vdW-DF2": -12.53, "HSE06": -12.98}, "methods_on_its_sign": "they agree"}], "taking_off_an_atom": {"about": "The energy to take one atom of the surface into the gas, alone or with ligands from within 5 Å. PET-MAD-S ranked up to 12 unlike atoms that have enough within that reach, mostly with only their own and the nearest others, and DFT relaxed what the easiest of those left behind. That had no further search, so each value is an upper bound on its reaction's energy in this cell. A lone atom was taken from a modified site. Bonds and moves are net changes, since a like atom can drop into the hole. Only these products were tried.", "from_this_surface": [{"leaves_as": "SiF₄(g)", "its_unpaired_electrons_in_r²SCAN+rVV10": 0, "energy_eV": {"r²SCAN+rVV10": 1.75, "RPBE": 0.58, "rev-vdW-DF2": 1.43, "HSE06": 1.18}, "methods_on_the_sign": "they agree", "bonds_cut": {"Si–F": 1, "Si–N": 1}, "net_bonds_gained_by_the_rest": {"Si–F": 1}, "its_ligands": "It had 3 of its 4 ligands, and took 1 from other atoms.", "atoms_tried": 12, "largest_move_of_the_rest_Å": 0.85}]}, "the_modified_layer": {"about": "All in r²SCAN+rVV10, as means over each group. For the surface's own atoms, two numbers are the values before and after the modification. Bonds are judged by distance. A back bond joins two of the starting surface's atoms, other than H and terminal groups, and counts as broken once it's 25% longer or another atom has gone into it. ICOHP (more negative for a stronger covalent bond, and not a bond energy) and the bond order ICOBI come from our DFT code's own, still provisional projection, and compare only between bonds of the same elements. Bader's charges are left out where their basins are in doubt. Löwdin's depend on the projection, and show only trends.", "added_atoms": [{"atoms": "24 F, bonded to 1 Si", "height_over_those_Å": 0.87, "Bader_charge_e": -0.86, "Löwdin_charge_e": -0.45, "F–Si": {"length_Å": 1.572, "ICOHP_eV": -9.13, "ICOBI": 0.68}}], "lowest_and_highest_added_atom_over_the_starting_top_Å": [-2.17, 2.78], "mean_distance_to_the_nearest_like_added_atom_Å": {"F": 2.52}, "the_surface's_atoms": [{"atoms": "10 Si, bonded to 1 F of the added atoms", "rise_Å": 0.01, "Bader_charge_e": [3.15, 3.26], "change_of_Löwdin_charge_e": 0.19, "back_bonds_an_atom": {"before": 3.9, "kept": 2.7, "lost_in_the_exchange": 1.2, "new": {"N": 0.3}}, "kept_back_bonds": {"to": "N", "length_Å": [1.747, 1.715], "ICOHP_eV": [-7.99, -8.32], "ICOBI": [0.805, 0.787]}}, {"atoms": "4 Si, bonded to 2 F of the added atoms", "rise_Å": 0.38, "Bader_charge_e": [3.1, 3.3], "change_of_Löwdin_charge_e": 0.33, "back_bonds_an_atom": {"before": 3.8, "kept": 1.5, "broken": 0.5, "lost_in_the_exchange": 1.8, "new": {"N": 0.5}}, "kept_back_bonds": {"to": "N", "length_Å": [1.739, 1.737], "ICOHP_eV": [-7.88, -8.19], "ICOBI": [0.805, 0.784]}}, {"atoms": "2 lifted Si, bonded to 3 F of the added atoms", "rise_Å": 2.02, "Bader_charge_e": [3.07, 3.35], "change_of_Löwdin_charge_e": 0.5, "back_bonds_an_atom": {"before": 3.5, "kept": 1.0, "broken": 0.5, "lost_in_the_exchange": 2.0}, "kept_back_bonds": {"to": "N", "length_Å": [1.703, 1.738], "ICOHP_eV": [-9.37, -7.96], "ICOBI": [1.079, 0.763]}}], "broken_back_bonds_in_the_cell": 3}, "levels_eV": {"about": "The edges are the highest filled and lowest empty levels on the mesh, from the vacuum over the top face. The whole slab's are often states of its untreated back, so the upper half's take only levels with a third or more of their weight above about the starting slab's middle, and can jump by 1 eV or more as a level crosses that share. They are a thin slab's, which may be surface states, and aren't the bulk's ionisation energy or electron affinity.", "edges": {"r²SCAN+rVV10": {"before": {"whole_slab": [-6.38, -3.11], "upper_half": [-6.38, -3.11]}, "after": {"whole_slab": [-8.0, -3.24], "upper_half": [-8.19, -2.29]}}, "HSE06": {"before": {"whole_slab": [-6.97, -2.82], "upper_half": [-6.97, -2.82]}, "after": {"whole_slab": [-8.72, -3.57], "upper_half": [-8.92, -2.18]}}}, "rise_of_the_vacuum_level_over_the_held_atoms'_potential": {"r²SCAN+rVV10": 1.35, "RPBE": 1.3, "rev-vdW-DF2": 1.28, "HSE06": 1.47}}, "other_structures": {"others_that_r²SCAN+rVV10_relaxed_to_within_0.01_to_0.2_eV_a_cell": 0, "some_with_other_sites_or_bonds (which needn't be the next lowest)": [{"r²SCAN+rVV10_energy_above_this_one_eV_a_cell": 3.57, "added_atoms": "24 F bonded to 1 Si. Broken bonds of the surface's own: 0. New ones: 2."}]}, "structure": {"about": "Relaxed in r²SCAN+rVV10, in Cartesian Å, and without its 39 deepest atoms.", "cell": [[13.158, 0.0, 0.0], [-6.579, 11.395, 0.0], [0.0, 0.0, 27.0]], "added": ["F -4.44 8.16 12.27", "F 4.42 2.63 11.64", "F -2.59 6.76 11.36", "F 6.78 2.15 10.80", "F 5.00 0.39 10.54", "F -2.82 9.10 10.52", "F 7.54 9.62 10.40", "F 10.72 0.99 10.27", "F 2.23 8.86 10.23", "F 0.14 5.21 10.22", "F 2.00 1.21 10.19", "F 4.36 5.05 10.16", "F 7.34 4.79 10.16", "F 5.78 8.06 10.00", "F 9.70 4.93 9.92", "F 12.90 0.13 9.32", "F 1.88 11.18 9.25", "F 2.19 6.54 8.78", "F -0.30 9.95 8.74", "F 8.79 2.66 8.73", "F -4.22 10.23 8.67", "F -1.93 6.44 8.67", "F 6.31 6.18 8.66", "F -2.25 8.65 7.32"], "others": ["Si -3.63 7.85 10.96", "Si 5.26 1.94 10.52", "N 8.44 7.30 9.70", "Si 7.19 8.47 9.38", "Si 8.40 5.61 9.32", "N 2.23 3.72 9.16", "Si 11.34 0.25 9.04", "Si 3.88 4.09 9.02", "N 4.76 2.60 9.01", "Si 2.53 9.78 8.99", "Si 0.66 4.39 8.99", "Si 1.56 2.12 8.99", "N -0.02 2.78 8.86", "N 4.21 10.07 8.81", "N 6.74 8.92 7.71", "N 8.50 5.13 7.63", "N 4.37 0.12 7.62", "N -2.21 3.87 7.60", "N 4.33 7.58 7.58", "Si 5.01 9.16 7.58", "Si 5.06 1.72 7.57", "N 11.15 1.09 7.56", "N 2.01 8.96 7.56", "Si -1.10 2.56 7.55", "Si 9.26 3.57 7.54", "N 0.16 5.20 7.54", "N 1.95 1.31 7.52", "N 4.31 4.84 7.52", "Si -1.54 5.45 7.50", "Si 2.63 7.37 7.50", "Si -0.66 10.84 7.49", "Si -3.84 11.18 7.49", "Si 5.31 6.20 7.44", "N 6.63 1.05 7.42", "N 8.74 7.58 6.21", "N 2.26 11.39 6.20", "Si 7.69 8.97 6.19", "Si 8.08 5.97 6.16", "Si 10.56 0.23 6.15", "Si 7.73 1.34 6.13", "N 2.16 3.79 6.13", "Si 1.13 5.17 6.11", "Si 1.56 9.80 6.11", "N 8.73 2.77 6.10", "N 4.67 10.02 6.10", "Si 1.50 2.20 6.09", "N 4.61 2.48 6.08", "N 6.35 6.18 6.08", "N -4.40 10.35 6.08", "N 2.14 6.57 6.08", "Si 3.86 4.02 6.07", "Si -2.72 7.80 6.06", "N -0.15 10.02 6.06", "N -1.98 6.26 6.06", "N -0.20 2.45 6.06", "Si 5.06 1.59 4.65", "Si 5.06 9.19 4.65", "Si -1.52 5.39 4.65", "Si -3.91 11.18 4.65", "Si 2.67 7.38 4.65", "Si 9.25 3.59 4.65", "Si -1.15 10.02 4.65", "Si 5.43 6.22 4.65", "Si -1.15 2.42 4.65", "N 4.39 0.00 4.65", "N 4.39 7.60 4.65", "N -2.19 3.80 4.65", "N 0.20 5.20 4.65", "N 6.78 1.41 4.65", "N 6.78 9.00 4.65", "N 1.97 1.37 4.65", "N 1.97 8.97 4.65", "N 8.55 5.17 4.65", "N 4.41 4.82 4.65", "N 10.98 1.02 4.65", "N -2.17 8.62 4.65"]}, "run_times": ["r²SCAN+rVV10 relaxation of the starting surface in our DFT code, with other functionals' single points, 2 runs (123 atoms): 472 to 1,099 s each on 16 vCPUs (AMD EPYC, Intel Xeon).", "r²SCAN+rVV10 relaxations of a gas in our DFT code, with other functionals' single points, 5 runs (2 to 5 atoms): 56 to 1,851 s each on 8 vCPUs (AMD EPYC).", "relaxations with the treatment undone, on the learned potential PET-MAD-S (1.6): 190 s on 16 vCPUs (AMD EPYC).", "HSE06 single points in our DFT code, from r²SCAN+rVV10's states, 2 runs (123 to 139 atoms): 32 to 59 s each on one H100.", "basin hopping on the learned potentials PET-MAD-XS and PET-MAD-S (1.6), 3 runs (139 atoms): 4,015 to 4,809 s each on 16 vCPUs (AMD EPYC, Intel Xeon).", "random changes to structures, with no calculation: 14 s on 4 vCPUs (AMD EPYC).", "relaxations with a learned potential, and not DFT (139 atoms): 30 s on one shared H100.", "r²SCAN+rVV10 relaxations of a coverage's candidates in our DFT code, with other functionals' single points (139 atoms): 2,063 s on 16 vCPUs (AMD EPYC).", "r²SCAN+rVV10 relaxations of the surfaces that products leave behind, in our DFT code, with other functionals' single points (134 atoms): 659 s on 16 vCPUs (AMD EPYC)."]}